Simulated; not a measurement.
{"formula": "AgAuF5", "space_group": "P-1", "property": "refractive index and optical absorption", "method": {"name": "r²SCAN by independent particles, moved to HSE06's gap, without excitons, local fields, phonons or spin–orbit coupling", "program": "dft", "known_error": "We have no test on magnets, and in our tests on 54 other crystals with direct gaps over 1.2 eV, it missed the refractive index measured below the gap by 3% on average."}, "notes": ["Spin–orbit coupling, which is left out, may change the gap and this spectrum.", "The onsets share the error of HSE06's gap. We have no test on such magnets, and in our tests on 44 magnetic insulators of 3d metals HSE06 missed the measured gap by 0.7 eV on average.", "The remaining notes are on the crystal's structure and ground state.", "r²SCAN can choose the wrong magnetic order, or give one to a crystal that really has none."], "caution": "Some of these results are doubtful; see the notes after them.", "values": {"refractive_index_at_long_wavelengths": 2.2, "electronic_permittivity": 4.82, "refractive_index_at_589_nm": 2.79, "refractive_index_at_589_nm_by_polarisation": {"at 28° from b": 1.76, "at 18° from c": 2.0, "along a": 4.03}, "birefringence_at_long_wavelengths": 1.135, "birefringence_at_589_nm": 2.271, "abbe_number": null, "onset_of_direct_absorption_at_1_per_μm_eV": 2.51, "onset_above_band_gap_eV": 0.03, "onset_of_direct_absorption_at_10_per_μm_eV": 2.51, "direct_absorption_at_589_nm_per_μm": 0, "efficiency_of_an_ideal_solar_cell_0.5_μm_thick_by_direct_absorption_percent": 12.2}, "structure": {"cell": {"a": 4.031, "b": 4.741, "c": 5.992, "alpha": 92.99, "beta": 100.6, "gamma": 106.64}, "sites": [["Ag", "1a", 0, 0, 0], ["Au", "1g", 0, 0.5, 0.5], ["F", "1d", 0.5, 0, 0], ["F", "2i", 0.1264, 0.4066, 0.8082], ["F", "2i", 0.214, 0.2234, 0.3798]], "relaxed_in": "r²SCAN", "starting_structure": "a calculated one, made by putting other elements into a structure from the Materials Project or the Crystallography Open Database and relaxing it with the learned potential PET-OMat"}, "ground_state": {"method": "r²SCAN", "program": "dft", "energy_above_hull_meV_per_atom": 0, "magnetic_order": "antiferromagnetic"}, "notes_on_the_results": {"notes": ["Every transition is moved up by 1.80 eV, which makes the least direct gap 2.51 eV, as in HSE06. The band gap in HSE06 is 2.48 eV, and without phonons nothing is absorbed between the two.", "The transition across r²SCAN's least direct gap is weak: its Kane energy 2|p|²/m is 0.85 eV, as a mean over polarisations. No transition at that point up to 3.0 eV higher has a mean Kane energy of 1 eV. But absorption is strong just above that gap, so the transition across the least direct gap doesn't describe the edge.", "Some polarisation reaches 1 per μm at 2.51 eV, and at 2.97 eV all of them do, a spread of 0.46 eV. The first polarisation lies along a and the last at 25° from b, 89° apart.", "Up to 10 eV, the mean ε₂, smoothed, has 6 peaks, of which the lowest in energy and the most prominent are 19 at 2.7 eV, 3.4 at 4.6 eV, 2.0 at 7.5 eV and 3.6 at 8.6 eV.", "The mean index rises by 2.5679 from 656 to 486 nm, for an Abbe number of 0.7, which doesn't count, since the crystal absorbs at or near those wavelengths.", "Sunlight (AM1.5G) offers 6.5 mA/cm² above the band gap of 2.48 eV, of which a film 500 nm thick on a mirror, with no reflection at its front, absorbs 6.1. With only the radiative loss of a perfect absorber with that gap, a film's efficiency would be 12.2%. That is as uncertain as the absorption near the edge.", "The shift exceeds the gap that it corrects, so the strength of the absorption near the edge is uncertain. Where that absorption is strong, the index is uncertain too, even at long wavelengths. In a magnet one shift for all transitions is crude, and those within an ion's own shell, which colour many such crystals, are missing. If p, d or f levels of Au form a band edge, spin–orbit coupling mixes them, which can brighten a weak or forbidden transition, though not one that parity forbids, and can shrink the spread between polarisations.", "The remaining notes are on the crystal's structure and ground state.", "Without a U, the gap in r²SCAN of a compound with moments on an open d shell can be several times too narrow."]}, "run_times": {"this_property": ["HSE06 single point with band energies (14 atoms, 36 k-points, bands at 10 k-points, spin-polarised): 54 s on 16 vCPUs (AMD EPYC).", "r²SCAN single point with independent-particle optics, 2 runs (14 atoms, 432 k-points, spin-polarised): 72 s (1 k-point for the optics, 19 empty bands) and 89 min (45 empty bands) on 16 vCPUs (AMD EPYC).", "Together these used 24 vCPU-hours."]}}